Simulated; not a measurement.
{"formula": "YbAu2", "space_group": "I4/mmm", "property": "band gap", "method": {"name": "HSE06, without phonons or spin–orbit coupling", "program": "dft", "known_error": "In our tests HSE06 closed several narrow gaps, of up to 0.3 eV, and an optical one of 0.75 eV. A zero can also be false where the real crystal has a lower symmetry."}, "notes": ["The remaining notes are on the crystal's structure and ground state.", "r²SCAN binds trivalent Yb too weakly, by about 0.6 eV for each Yb atom beyond its usual error, and divalent YbCl₂ by 0.4, in our tests against measurement. It also puts Yb's filled 4f levels too high, which narrows the gap of a compound of divalent Yb or closes it."], "caution": "Some of these results are doubtful; see the notes after them.", "values": {"band_gap_eV": 0.0}, "structure": {"cell": {"a": 3.718, "c": 9.036}, "sites": [["Yb", "2a", 0, 0, 0], ["Au", "4e", 0, 0, 0.3342]], "relaxed_in": "r²SCAN", "starting_structure": "a measured one from the Crystallography Open Database"}, "ground_state": {"method": "r²SCAN", "program": "dft", "energy_above_hull_meV_per_atom": 0, "band_gap_eV": 0.0, "band_gap_with_spin_orbit_eV": 0.0, "magnetic_order": "antiferromagnetic"}, "notes_on_the_results": {"notes": ["The moments change markedly in HSE06: one on Yb is 0.00 μB, against 0.34 μB in r²SCAN.", "The remaining notes are on the crystal's structure and ground state.", "Its volume ends 7% larger than in the measured structure from which it began, which is beyond the usual error.", "DFT often gives a metal weak moments that the real one lacks, so this one's may not be real.", "Spin–orbit coupling takes the ground state's density of states at the Fermi level from 1.49 to 1.94 per eV per atom. So large a change may come from a sharp peak, and is then unreliable.", "Spin–orbit coupling takes the ground state's largest spin moment from 0.35 to 0.24 μB."]}, "run_times": {"this_property": ["HSE06 single point with band energies (6 atoms, 147 k-points, bands at 11 k-points, spin-polarised): 8.4 min on 16 vCPUs (AMD EPYC)."]}}